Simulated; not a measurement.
{"formula": "TiNI", "space_group": "Pmmn", "property": "phonon spectrum", "method": {"name": "harmonic phonons by finite displacements in r²SCAN+rVV10", "program": "The DFT code for the forces and phonopy 4.13 for the interpolation, with our own scripts for the force constants and sums", "known_error": "In our tests on crystals that r²SCAN makes metals without moments, the entropy at 298 K was typically 2% from the measured one and at worst 13% too low (13 crystals), the highest optical frequency at Γ, without any longitudinal shift, typically 4% and at worst 14% (14), and the zone's boundary wasn't tested."}, "notes": ["The force constants are from frozen waves at 8 distinct wavevectors, on a superlattice that is at least 7 Å across. The softest waves were calculated again with more k-points.", "The electrons are smeared by 0.15 eV, which weakens any anomaly that comes from the Fermi surface.", "The sums over the modes are given whether or not the crystal survives to each temperature, and leave out anharmonicity, thermal expansion and the electrons' part.", "The k-points can move a metal's low modes far: in our tests a denser mesh raised one by half in one metal, and made a large imaginary one real in another.", "An instability that the Fermi surface causes between the calculated wavevectors could be missed, as could a weak one to a uniform strain.", "The Debye temperature is that of a Debye spectrum with the same mean frequency, and can lie far from the usual one, which rests on the sound waves.", "Wavevectors q are in the reciprocal axes of the conventional cell.", "The values leave out spin–orbit coupling."], "caution": "Some of these results are doubtful; see the notes after them.", "structure": {"origin_choice": 2, "cell": {"a": 3.521, "b": 3.928, "c": 9.026}, "sites": [["Ti", "2a", 0.25, 0.25, 0.0777], ["N", "2b", 0.25, 0.75, 0.0342], ["I", "2b", 0.25, 0.75, 0.6796]], "relaxed_in": "r²SCAN+rVV10", "starting_structure": "a measured one from the Crystallography Open Database"}, "values": {"has_imaginary_modes": false, "highest_frequency_cm-1": 779, "optical_frequencies_at_gamma_cm-1": [53, 72, 80, 109, 115, 222, 223, 243, 295, 318, 360, 409, 560, 595, 627], "frequencies_at_zone_boundary_cm-1": {"q = (0, 0, 1/2)": [21, 22, 34, 46, 66, 81, 108, 112, 222, 226, 243, 296, 317, 361, 409, 582, 595, 627], "q = (1/2, 0, 1/2)": [23, 23, 114, 114, 131, 131, 199, 199, 212, 212, 322, 322, 421, 421, 523, 523, 599, 599], "q = (1/2, 0, 0)": [23, 23, 115, 115, 131, 131, 199, 199, 212, 212, 324, 324, 421, 421, 523, 523, 597, 597], "q = (0, 1/2, 0)": [64, 64, 82, 82, 88, 88, 197, 197, 226, 226, 347, 347, 459, 459, 492, 492, 764, 764], "q = (0, 1/2, 1/2)": [64, 64, 76, 76, 93, 93, 197, 197, 228, 228, 347, 347, 458, 458, 492, 492, 765, 765], "q = (1/2, 1/2, 0)": [75, 75, 112, 112, 139, 139, 174, 174, 256, 256, 354, 354, 442, 442, 451, 451, 779, 779], "q = (1/2, 1/2, 1/2)": [75, 75, 112, 112, 139, 139, 177, 177, 256, 256, 355, 355, 442, 442, 450, 450, 779, 779]}, "dispersion_cm-1": {"(ζ, 0, 0)": {"ζ = 0": [0, 0, 0, 53, 72, 80, 109, 115, 222, 223, 243, 295, 318, 360, 409, 560, 595, 627], "ζ = 1/8*": [15, 32, 50, 70, 88, 103, 108, 138, 201, 242, 261, 312, 343, 374, 406, 546, 601, 621], "ζ = 1/4*": [32, 42, 54, 106, 113, 114, 150, 186, 188, 237, 300, 304, 399, 413, 443, 508, 602, 615], "ζ = 3/8*": [25, 31, 94, 111, 126, 132, 187, 188, 210, 228, 302, 330, 402, 460, 468, 537, 569, 620], "ζ = 1/2": [23, 23, 115, 115, 131, 131, 199, 199, 212, 212, 324, 324, 421, 421, 523, 523, 597, 597]}, "(0, ζ, 0)": {"ζ = 0": [0, 0, 0, 53, 72, 80, 109, 115, 222, 223, 243, 295, 318, 360, 409, 560, 595, 627], "ζ = 1/8*": [12, 36, 48, 59, 71, 105, 119, 137, 212, 223, 275, 315, 316, 389, 451, 545, 589, 659], "ζ = 1/4*": [39, 54, 67, 69, 72, 105, 144, 204, 210, 221, 312, 321, 370, 408, 518, 571, 580, 720], "ζ = 3/8*": [61, 65, 67, 79, 82, 98, 173, 213, 215, 232, 325, 349, 432, 433, 487, 539, 699, 767], "ζ = 1/2": [64, 64, 82, 82, 88, 88, 197, 197, 226, 226, 347, 347, 459, 459, 492, 492, 764, 764]}, "(0, 0, ζ)": {"ζ = 0": [0, 0, 0, 53, 72, 80, 109, 115, 222, 223, 243, 295, 318, 360, 409, 560, 595, 627], "ζ = 1/8*": [7, 8, 13, 52, 71, 80, 110, 114, 223, 223, 243, 295, 317, 361, 409, 563, 595, 627], "ζ = 1/4*": [14, 15, 24, 50, 69, 80, 111, 112, 223, 224, 243, 296, 317, 361, 409, 571, 595, 627], "ζ = 3/8*": [19, 20, 31, 48, 67, 81, 109, 112, 223, 225, 243, 296, 317, 361, 409, 579, 595, 627], "ζ = 1/2": [21, 22, 34, 46, 66, 81, 108, 112, 222, 226, 243, 296, 317, 361, 409, 582, 595, 627]}}, "density_of_states": {"bin_width_cm-1": 40, "percent_of_modes": [3, 13, 14, 8, 7, 4, 8, 4, 6, 5, 6, 6, 4, 3, 3, 2, 1, 2, 2, 2]}, "mean_frequency_cm-1": 287, "mean_frequency_by_element_cm-1": {"Ti": 262, "N": 504, "I": 93}, "debye_temperature_of_the_mean_frequency_K": 550, "widest_gap_cm-1": 0, "zero_point_energy_meV_per_atom": 53.3, "vibrational_free_energy_meV_per_atom": {"50 K": 53, "100 K": 49, "200 K": 34, "298 K": 10, "600 K": -102, "1000 K": -306}, "vibrational_entropy_J_per_K_mol_atoms": {"50 K": 3.8, "100 K": 9.6, "200 K": 19.5, "298 K": 27.1, "600 K": 42.7, "1000 K": 55.0}, "isochoric_heat_capacity_J_per_K_mol_atoms": {"50 K": 6.0, "100 K": 11.2, "200 K": 17.4, "298 K": 20.5, "600 K": 23.6, "1000 K": 24.4}, "isochoric_specific_heat_at_298_K_J_per_g_K": 0.326, "mean_on_site_force_constant_N_per_m": {"Ti": 230, "N": 229, "I": 79}, "rms_displacement_along_one_axis_at_298_K_Å": null, "rms_displacement_along_one_axis_at_0_K_Å": {"Ti": 0.043, "N": 0.054, "I": 0.043}, "rms_displacement_by_axis_at_298_K_Å": null}, "ground_state": {"method": "r²SCAN+rVV10", "program": "dft", "energy_above_hull_meV_per_atom": 0, "magnetic_order": "none"}, "notes_on_the_results": {"notes": ["The zone's boundary is listed only where a wave doubles the cell. The softest mode there has 63% of its kinetic energy on I and 29% on Ti, and moves the atoms mostly along b.", "The spectrum has no gap wider than 6 cm⁻¹.", "In the interpolation, a few waves near zero frequency give 22% of the atoms' mass-weighted mean square displacement when warm. So the displacements at 298 K are unsettled and may be far off, and those at 0 K and the sums at 50 to 200 K are less sure than the rest.", "It's calculated as a metal, without LO–TO splitting, so if the real crystal has a gap, the top of each band of modes may be too low.", "The displacements at 0 K are rough, since they rest on long waves that slide layers, chains or molecules past one another.", "The dispersion's lines are in the reciprocal axes of the conventional cell, and run from Γ up to the wave that doubles the primitive cell. A point with * is interpolated, which is least sure for the lowest branches, and can make a real mode imaginary. On a superlattice under 10 Å across, a low mode with * can be off by half or more, as one was in our test of HfVGe. Here the interpolation may well make the lowest modes too soft.", "The remaining notes are on the crystal's structure and ground state.", "In r²SCAN+rVV10, a gap as narrow as this crystal's is often half the real one, or less."]}, "run_times": {"this_property": ["r²SCAN+rVV10 single point (6 atoms, 800 k-points): 27 s on 4 vCPUs (AMD EPYC).", "r²SCAN+rVV10 single point, 37 runs: from 15 s (6 atoms, 1,920 k-points) to 84 s (12 atoms, 960 k-points) on 16 vCPUs (AMD EPYC), summing to 24 min.", "phonopy, phonon spectrum and thermal properties from given force constants (6 atoms): 2 s on 4 vCPUs (AMD EPYC).", "phonopy, phonon density of states from given force constants (6 atoms): 2 s on 4 vCPUs (AMD EPYC).", "phonopy, phonon dispersion from given force constants (6 atoms): 2 s on 4 vCPUs (AMD EPYC).", "Together these used 6.3 vCPU-hours."]}}